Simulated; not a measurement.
{"formula": "Ca2Pt2Ga", "space_group": "Immm", "property": "Bader charges", "method": {"name": "r²SCAN, with Bader's analysis of the density", "program": "our DFT code", "known_error": "In our tests on over 100 crystals, our DFT code's and VASP's mean charges of an element differed by 0.01 e in the median, and by about 0.3 e at most, in perchlorates, where our DFT code's match a calculation with all the electrons."}, "notes": ["A Bader charge is not an oxidation state: in a salt it's usually smaller, and in an alloy it also counts how the atoms share the space.", "Our own script averages the atoms' charges, and gives any maximum of the density on a bond between two like atoms of a non-metal or metalloid to those atoms.", "Electrons between the atoms, as in an electride, count as an atom's unless the density has a maximum there.", "The values leave out spin–orbit coupling."], "structure": {"cell": {"a": 4.192, "b": 5.671, "c": 8.882}, "sites": [["Ca", "4i", 0, 0, 0.3046], ["Pt", "4g", 0, 0.2547, 0], ["Ga", "2b", 0, 0.5, 0.5]], "relaxed_in": "r²SCAN", "starting_structure": "a calculated one from the Alexandria database"}, "values": {"mean_charges_e": {"Ca": 1.39, "Pt": -1.45, "Ga": 0.12}, "mean_basin_volumes_Å3": {"Ca": 13.8, "Pt": 29.1, "Ga": 19.7}}, "ground_state": {"method": "r²SCAN", "program": "our DFT code", "energy_above_hull_meV_per_atom": 25, "magnetic_order": "none"}, "notes_on_the_results": {"notes": ["The remaining notes are on the crystal's structure and ground state.", "The crystal lies 25 meV per atom above another structure of this formula, one from the Materials Project in space group C2/c."]}, "run_times": {"this_property": ["Our DFT code, r²SCAN single point with Bader charges (5 atoms, 864 k-points): 20 s on 4 vCPUs (AMD EPYC)."]}}